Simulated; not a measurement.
{"formula": "AgAlGe2O6", "space_group": "C2/c", "property": "point defect", "of": {"defect": "Al on Ge's site"}, "method": {"name": "HSE06 supercell at one k-point, with the atoms held where r²SCAN left them after a search in PBEsol, and corrected for its size", "program": "VASP 6.6.1, with our DFT code for the band gap and the permittivities, and pydefect 0.10.1 for the correction", "known_error": "This sort of defect wasn't checked systematically, but donors' levels deeper than 0.1 eV were 0.3 eV from measured ones on average, and anion vacancies' 0.5 eV; it binds localised holes less deeply than our study in r²SCAN, by up to 2 eV in the widest gaps."}, "notes": ["Charges from +1 to −1 were calculated, in a supercell of 80 atoms whose images lie 10.2 Å apart. There, at one mean-value k-point, away from Γ, VASP relaxed eight defect structures with PBEsol, and then, with r²SCAN, the best at each charge that the defect held. A relaxation stops, often at its first step in the second functional, once it is predicted to gain under 4 meV more in the first or 8 meV in the second, and that gain is counted. One that runs out of steps may have up to 50 meV left. The size correction (after Kumagai and Oba) uses a static permittivity of 6.1 to 8.9 by axis.", "Only the nearest neighbours are listed, so longer bonds may be left out.", "The remaining notes are on the crystal's structure and ground state.", "r²SCAN puts Cu's and Ag's filled d levels too high, so such a compound's gap is typically 0.8 to 1.5 eV too narrow, and can close."], "caution": "Some of these results are doubtful; see the notes after them.", "values": {"host_band_gap_eV": 3.24, "stable_charges": [0, -1], "further_charges_may_be_stable": true, "transition_levels": [{"charges": "0/-1", "above_valence_band_eV": null, "below_conduction_band_eV": null}]}, "structure": {"cell": {"a": 9.997, "b": 10.932, "c": 5.432, "beta": 112.04}, "sites": [["Ag", "4e", 0, 0.0978, 0.25], ["Al", "4e", 0, 0.7855, 0.25], ["Ge", "8f", 0.1907, 0.417, 0.1875], ["O", "8f", 0.0928, 0.2894, 0.045], ["O", "8f", 0.1233, 0.1125, 0.6932], ["O", "8f", 0.1537, 0.4577, 0.4688]], "relaxed_in": "r²SCAN", "starting_structure": "a calculated one from the Alexandria database"}, "ground_state": {"method": "r²SCAN", "program": "our DFT code", "energy_above_hull_meV_per_atom": 75, "magnetic_order": "none"}, "notes_on_the_results": {"notes": ["VASP then ran HSE06 on two of the defect's structures and on the perfect cell, with the atoms held. Those are the states that were stable in r²SCAN or might become so, and the hybrid hasn't tested any other charge. The valence-band top is the perfect cell's highest level, moved by r²SCAN's step from its k-point to the true top, and the gap of 3.2 eV is HSE06's by our DFT code.", "As the Fermi level rises through the gap, the defect's charge goes from 0 to −1. (0/−1) isn't settled: at a charge of 0, the study in r²SCAN, with self-interaction taken out, traps its hole, and the hybrid binds it less than that study does, and by under 0.6 eV if at all, on a structure from that study. It isn't known whether the defect can turn positive.", "Counting from the valence-band top, the study from r²SCAN's energies, in the same gap, has (0/−1) at 1.40 eV. That study's energy at a charge of 0 isn't plain r²SCAN's, whose self-interaction tends to spread a carrier. The trapped hole's energy is taken from its orbital, as calculated in the same structure without that carrier.", "At a charge of −1, it has 4 O at 1.72 to 1.76 Å, where Ge had 4 O at 1.71 to 1.76 Å.", "With self-interaction taken out, the study in r²SCAN traps a hole 1.40 eV from the valence-band top, at a charge of 0. Methods can differ by half an eV or more on such a carrier, even on one structure.", "These further numbers aren't settled. A state at a charge of 0 isn't counted, since a carrier is bound less than in r²SCAN with its self-interaction taken out. If it is counted, then by HSE06's own states, at 0 and −1, (0/−1) lies 0.59 eV above the valence-band top.", "No starting structure put a second hole into the first one's distortion, so a state with two may lie lower than any here, which would deepen its level or add one.", "HSE06 often makes so wide a gap too narrow, by a few tenths of an eV or, in the widest, by over 2 eV, so levels may lie further from one edge or both than is given, and one just inside the true gap may be missed."]}, "run_times": {"this_property": ["Our DFT code, r²SCAN single point (20 atoms, 36 k-points): 11 s on 4 vCPUs (AMD EPYC).", "Our DFT code, HSE06 single point with band energies (20 atoms, 36 k-points, bands at 1 k-point): 84 s on 16 vCPUs (AMD EPYC).", "Our DFT code, r²SCAN single point with band energies (20 atoms, 75 k-points, bands at 4 k-points): 15 s on 4 vCPUs (AMD EPYC).", "Our DFT code, r²SCAN DFPT Γ-point phonons, permittivity and Born charges with their ground state (20 atoms, 60 k-points, further k-points of its own for the field's response): 91 s on 16 vCPUs (AMD EPYC).", "pydefect, finite-size charge corrections, 17 runs: 2 to 3 s each on 4 vCPUs (AMD EPYC), summing to 36 s.", "Its runs, timed or not, include those on the perfect crystal, and the semilocal search for the defect's structures."]}}